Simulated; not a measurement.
{"formula": "SrCrAsO6", "space_group": "P312", "property": "effective masses", "method": {"name": "r²SCAN+U without spin–orbit coupling or phonons, as the bare bands' conductivity masses, averaged over each edge's carriers at 300 K", "program": "The DFT code and BoltzTraP2 26.3.1"}, "notes": ["A carrier's mass is the harmonic mean over directions.", "The distance to the next band is the least at one k-point, among the states within 0.1 eV of the edge.", "A density-of-states mass is that of one band with both spins which would hold as many carriers.", "The moments are held in their order, which a real crystal may have lost at 300 K. Another order, even of nearly the same energy, can halve or double a heavy mass.", "These masses can depend strongly on the U, and with the same U two codes differed by a quarter in one of our tests. Real carriers in such a crystal may hop as small polarons, which are left out.", "Coordinates of k are in the reciprocal axes of the conventional cell.", "The remaining notes are on the crystal's structure and ground state.", "r²SCAN+U can choose the wrong magnetic order, or give one to a crystal that really has none."], "caution": "Some of these results are doubtful; see the notes after them.", "structure": {"cell": {"a": 4.93, "c": 5.366}, "sites": [["Sr", "1a", 0, 0, 0], ["Cr", "1d", "1/3", "2/3", 0.5], ["As", "1f", "2/3", "1/3", 0.5], ["O", "6l", 0.3971, 0.0044, 0.6956]], "relaxed_in": "r²SCAN+U (U = 1 eV on Cr)", "starting_structure": "a calculated one from the Alexandria database"}, "values": {"electron_mass_mₑ": 5.6, "electron_masses_by_direction_mₑ": {"in the ab plane": 5.5, "along c": 5.9}, "electron_density_of_states_mass_mₑ": 4.6, "effective_density_of_conduction_states_at_300_K_per_cm3": 2.5e+20, "conduction_bottom_at": "near k = (0.33, 0.33, 0.31)", "distance_to_the_next_conduction_band_of_its_spin_eV": 0.25, "distance_to_the_conduction_bottom_of_the_other_spin_eV": 1.08, "hole_mass_mₑ": 2.2, "hole_masses_by_direction_mₑ": {"in the ab plane": 2.0, "along c": 2.8}, "hole_density_of_states_mass_mₑ": 2.1, "effective_density_of_valence_states_at_300_K_per_cm3": 7.4e+19, "valence_top_at": "near k = (0.33, 0.33, 0.31)", "distance_to_the_next_valence_band_of_its_spin_eV": 0.93, "distance_to_the_valence_top_of_the_other_spin_eV": 0.91}, "ground_state": {"method": "r²SCAN+U", "program": "dft", "energy_above_hull_meV_per_atom": 113, "magnetic_order": "ferromagnetic", "kind_of_order_is_decided_in_this_method": false}, "notes_on_the_results": {"notes": ["The gap of these bands, 0.74 eV, is well under HSE06's, 2.18, but HSE06 can overstate the gaps of such compounds, so either may be the nearer.", "The remaining notes are on the crystal's structure and ground state.", "The magnetic order is undecided, since the lowest states are too close to rank with confidence.", "The gap depends on the order: in r²SCAN+U and on the same k-points, another state, with opposed spins and no net moment, has a gap that is 0.22 eV wider.", "In our tests on oxides of tetravalent or pentavalent Cr, so narrow a gap in r²SCAN with a U was typically a quarter of HSE06's. So it may be several times too narrow, though the only one that we could set against measurement was too wide."], "on_the_method": {"known_error": "We have no test on magnets or on bands as narrow as its electrons', whose masses depend strongly on the functional and the U, and whose real carriers often hop as small polarons."}}, "run_times": {"this_property": ["r²SCAN+U single point with band energies, 4 runs (9 atoms, 8×8×8 k-mesh, spin-polarised): from 14 s (bands at 81 k-points) to 26 s (bands at 320 k-points) on 16 vCPUs (AMD EPYC), summing to 81 s.", "r²SCAN+U single point with band energies (9 atoms, 8×8×8 k-mesh, bands at 1 k-point, spin-polarised): 23 s on 4 vCPUs (AMD EPYC).", "BoltzTraP2, band interpolation and Boltzmann transport (9 atoms, 3 bands, 177 irreducible k-points): 5 s on 4 vCPUs (AMD EPYC).", "Together these used 23 vCPU-minutes."]}}